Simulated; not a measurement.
{"series": "A molecule parts over two of the surface's atoms (the etchant: HX; the proton's relay: none; the surface: bare GaAs(110); the earlier steps: 1 × HX on one Ga; the atoms to which its halves are drawn: Ga and As)", "what_changes": "the halogen X", "about": "These values are gathered from the members' own records, and the series may have further members that aren't given here. A pair of members is compared in the methods that have both. The methods disagree on it if two put it in opposite orders, each by more than any stated margin, and it's otherwise too close to tell if one is within that margin. Signs are counted likewise. A percentage is null where the mean size is within the margin. Agreement between methods doesn't show that they're right.", "quantities": [{"quantity": "the adsorption energy, in eV", "methods_and_checks": ["Plane-wave PAW DFT on slabs in VASP 6.6.1, with no zero-point terms. A learned potential proposed the structures, r²SCAN+rVV10 converged them, and any other method is a single point on those. This sort of step hasn't been checked against measurements. Where 17 saddles from the same search were set against experiments, mostly for small molecules on silicon and metals, r²SCAN+rVV10's energy from the gas was off by 0.38 eV on average (70% of their mean size), and too low in 16. These checks, and any counts of repeated searches, are from calculations in our DFT code, another code. The quickest 26 of 28 steps that were searched afresh in both codes had the same sort of outcome, though in one a search found only a part of the path. Their r²SCAN+rVV10 barriers and other energies differed by a mean 0.018 eV (under 2%), and by at most 0.05 eV but for two reaction energies (0.13 and 0.28 eV), whose searches probably found different products. The other 2 weren't compared. RPBE has no dispersion term, so can put a state that dispersion binds, as it does a large adsorbed molecule, far too high. The methods' agreement is therefore also counted without it."], "members": [{"member": "F", "note": "Its own record lists a doubt. Its path starts after some of the surface's atoms have changed their bonds, whose barrier wasn't calculated.", "r²SCAN+rVV10": -0.97, "HSE06-D3(BJ)": -0.84, "rev-vdW-DF2": -0.84, "RPBE": -0.43}, {"member": "Cl", "note": "Its own record lists a doubt. Its path starts with one bond already parted, for which no saddle was located. On its path the gas has already split at other atoms by the path's start, at -1.24 eV in r²SCAN+rVV10, and the way on to the named cation is uphill. In its path's product the new halogen also bridges to a second cation, Ga50.", "r²SCAN+rVV10": -0.76, "HSE06-D3(BJ)": -0.75, "rev-vdW-DF2": -0.67, "RPBE": -0.16}, {"member": "Br", "note": "Its own record lists a doubt. Its path starts with one bond already parted, for which no saddle was located. On its path the gas has already split at other atoms by the path's start, at -1.41 eV in r²SCAN+rVV10, and the way on to the named cation is uphill. In its path's product the new halogen also bridges to a second cation, Ga50.", "r²SCAN+rVV10": -0.86, "HSE06-D3(BJ)": -0.9, "rev-vdW-DF2": -0.79, "RPBE": -0.22}], "agreement": {"margin": 0.03, "all methods but RPBE": {"on_each_member's_sign": {"agree": 3, "disagree": 0}, "on_each_pair's_order": {"agree": 2, "disagree": 1}}, "all methods": {"on_each_member's_sign": {"agree": 3, "disagree": 0}, "on_each_pair's_order": {"agree": 2, "disagree": 1}}, "HSE06-D3(BJ) against r²SCAN+rVV10": {"on_each_member's_sign": {"agree": 3, "disagree": 0}, "on_each_pair's_order": {"agree": 2, "disagree": 1}, "mean_difference": 0.0333, "mean_absolute_difference_as_percent_of_the_mean_size": 6.9, "mean_absolute_difference_in_changes_between_members_as_percent_of_their_mean_size": 81.0}, "rev-vdW-DF2 against r²SCAN+rVV10": {"on_each_member's_sign": {"agree": 3, "disagree": 0}, "on_each_pair's_order": {"agree": 3, "disagree": 0}, "mean_difference": 0.0967, "mean_absolute_difference_as_percent_of_the_mean_size": 11.2, "mean_absolute_difference_in_changes_between_members_as_percent_of_their_mean_size": 28.6}, "RPBE against r²SCAN+rVV10": {"on_each_member's_sign": {"agree": 3, "disagree": 0}, "on_each_pair's_order": {"agree": 3, "disagree": 0}, "mean_difference": 0.593, "mean_absolute_difference_as_percent_of_the_mean_size": 68.7, "mean_absolute_difference_in_changes_between_members_as_percent_of_their_mean_size": 47.6}}}, {"quantity": "the reaction energy, in eV", "methods_and_checks": ["Plane-wave PAW DFT on slabs in VASP 6.6.1, with no zero-point terms. A learned potential proposed the structures, r²SCAN+rVV10 converged them, and any other method is a single point on those. This sort of step hasn't been checked against measurements. Where 17 saddles from the same search were set against experiments, mostly for small molecules on silicon and metals, r²SCAN+rVV10's energy from the gas was off by 0.38 eV on average (70% of their mean size), and too low in 16. These checks, and any counts of repeated searches, are from calculations in our DFT code, another code. The quickest 26 of 28 steps that were searched afresh in both codes had the same sort of outcome, though in one a search found only a part of the path. Their r²SCAN+rVV10 barriers and other energies differed by a mean 0.018 eV (under 2%), and by at most 0.05 eV but for two reaction energies (0.13 and 0.28 eV), whose searches probably found different products. The other 2 weren't compared. RPBE has no dispersion term, so can put a state that dispersion binds, as it does a large adsorbed molecule, far too high. The methods' agreement is therefore also counted without it."], "members": [{"member": "F", "note": "Other bonds changed too, so its value isn't this step's. Its path starts after some of the surface's atoms have changed their bonds, whose barrier wasn't calculated."}, {"member": "Cl", "note": "Its own record lists a doubt. On its path the gas has already split at other atoms by the path's start, at -1.24 eV in r²SCAN+rVV10, and the way on to the named cation is uphill. In its path's product the new halogen also bridges to a second cation, Ga50. Its path ends as *GaCl–Cl + H (on 1 As), where Cl63 is shared with Ga50.", "r²SCAN+rVV10": -0.34, "HSE06-D3(BJ)": -0.22, "rev-vdW-DF2": -0.33, "RPBE": -0.01}, {"member": "Br", "note": "Its own record lists a doubt. On its path the gas has already split at other atoms by the path's start, at -1.41 eV in r²SCAN+rVV10, and the way on to the named cation is uphill. In its path's product the new halogen also bridges to a second cation, Ga50. Its path ends as *GaBr–Br + H (on 1 As), where Br63 is shared with Ga50.", "r²SCAN+rVV10": -0.55, "HSE06-D3(BJ)": -0.49, "rev-vdW-DF2": -0.54, "RPBE": -0.19}], "agreement": {"margin": 0.03, "all methods but RPBE": {"on_each_member's_sign": {"agree": 2, "disagree": 0}, "on_each_pair's_order": {"agree": 1, "disagree": 0}}, "all methods": {"on_each_member's_sign": {"agree": 1, "disagree": 0, "too_close_to_tell": 1}, "on_each_pair's_order": {"agree": 1, "disagree": 0}}, "HSE06-D3(BJ) against r²SCAN+rVV10": {"on_each_member's_sign": {"agree": 2, "disagree": 0}, "on_each_pair's_order": {"agree": 1, "disagree": 0}, "mean_difference": 0.09, "mean_absolute_difference_as_percent_of_the_mean_size": 20.2, "mean_absolute_difference_in_changes_between_members_as_percent_of_their_mean_size": 28.6}, "rev-vdW-DF2 against r²SCAN+rVV10": {"on_each_member's_sign": {"agree": 2, "disagree": 0}, "on_each_pair's_order": {"agree": 1, "disagree": 0}, "mean_difference": 0.01, "mean_absolute_difference_as_percent_of_the_mean_size": 2.2, "mean_absolute_difference_in_changes_between_members_as_percent_of_their_mean_size": 0.0}, "RPBE against r²SCAN+rVV10": {"on_each_member's_sign": {"agree": 1, "disagree": 0, "too_close_to_tell": 1}, "on_each_pair's_order": {"agree": 1, "disagree": 0}, "mean_difference": 0.345, "mean_absolute_difference_as_percent_of_the_mean_size": 77.5, "mean_absolute_difference_in_changes_between_members_as_percent_of_their_mean_size": 14.3}}}]}